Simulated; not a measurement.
{"formula": "CuInSe2", "space_group": "I-42d", "property": "the elastic constants, and the bulk, shear and Young's moduli", "method": {"name": "small strains, starting from the crystal as relaxed in LAK", "program": "VASP 6.6.1", "run_in": "LAK", "as_run": ["VASP strained the relaxed crystal, in LAK."], "in_general": "The cell is strained slightly along each independent direction, its atoms are relaxed, and the elastic constants are read from the stresses, in the ground state's own method and magnetic order. The moduli are Hill's means for a dense polycrystal at 0 K. They say how a perfect crystal gives at first, and nothing of when it yields or breaks. Our DFT code, VASP or ABINIT gives the forces and stresses, and our own scripts fit the constants to them. Outside our DFT code they also relax the atoms, and they correct VASP's stress for its cutoff."}, "notes": ["VASP strained the relaxed crystal, in LAK."], "values": {"bulk_modulus_in_GPa": 56, "shear_modulus_in_GPa": 23, "Young's_modulus_in_GPa": 62}, "structure": {"cell": {"a": 5.914, "c": 11.863}, "sites": [["Cu", "4a", 0, 0, 0], ["In", "4b", 0, 0, 0.5], ["Se", "8d", 0.2247, 0.25, 0.125]], "relaxed_in": "LAK", "starting_structure": "a measured one from the Crystallography Open Database"}, "notes_on_the_results": {"notes": ["Elastic constants in GPa (atoms relaxed under strains of about 1%, x along a and y in the plane of a and b): C₁₁ = 76.5, C₁₂ = 44.1, C₁₃ = 46.5, C₃₃ = 74.0, C₄₄ = 32.7, C₆₆ = 29.6.", "A polycrystal, by Hill's mean: bulk modulus 55.7 GPa, shear modulus 23.4 GPa, Young's modulus 61.6 GPa, Poisson's ratio 0.32."]}, "run_times": {"this_calculation": ["The learned potential PET-OMat, finite-difference Hessian to precondition DFT's relaxation, 4 runs (8 atoms): 15 to 17 s each on 4 vCPUs (AMD EPYC), summing to 64 s.", "VASP, LAK relaxation in a fixed cell for the elastic constants, 4 runs (8 atoms, 12×12×12 k-mesh): from 12 min (3 steps) to 1.7 h (9 steps) on 32 vCPUs (AMD EPYC), summing to 3.3 h.", "Together these used 105 vCPU-hours."]}}